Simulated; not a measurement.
{"formula": "Zr5Bi3P", "space_group": "P6_3/mcm", "property": "optical response and colour of a metal", "method": {"name": "r²SCAN", "program": "dft", "known_error": "In our tests on 21 metals, its reflectance near 633 nm missed the measured one by 4 percentage points in the median, but by 19 to 28 in copper, TiN and AuAl₂, and in an earlier test by 38 in VN."}, "notes": ["The spectrum is that of independent particles, without local fields or spin–orbit coupling. The free electrons' damping isn't calculated, but taken as 0.1 eV. The transitions between bands are smeared by 0.1 eV, and their lifetimes, which would smooth peaks and dips, are left out.", "A reflectance is a flat surface's at normal incidence, and the colour is that of its mirror reflection in daylight. They and ε are means over polarisations. The film is free-standing and has that mean ε, and the sunlight is AM1.5G. The sphere is far smaller than the wavelength, and a value for a range is a mean over photon energy.", "The lowest plasmon is taken as the first energy at which ε₁ rises through zero with an ε₂ under 2, or under 5 if that zero is sharp. The strongest peak of energy loss can lie far higher. Over 8 eV ε₁ often grazes zero, so the plasmon can be many eV wide, and another zero could have counted. Its energy hasn't been tested against measurement."], "structure": {"cell": {"a": 8.648, "c": 6.189}, "sites": [["Zr", "4d", "1/3", "2/3", 0], ["Zr", "6g", 0.2424, 0, 0.25], ["Bi", "6g", 0.5992, 0, 0.25], ["P", "2b", 0, 0, 0]], "relaxed_in": "r²SCAN", "starting_structure": "a guess, made by putting other elements into another crystal's structure, and relaxing or resizing it with learned potentials"}, "values": {"unscreened_plasma_energy_of_free_electrons_eV": 2.57, "least_unscreened_plasma_energy_over_polarisations_eV": 2.14, "polarisation_of_plasmon_and_onset": "along c", "lowest_plasmon_eV": 17.38, "interband_onset_eV": null, "reflectance_percent": {"450 nm": 49, "550 nm": 53, "633 nm": 55, "650 nm": 55}, "permittivity_at_633_nm": {"ε1": 0.62, "ε2": 22}, "interband_ε2": {"0.5 eV": 57, "0.75 eV": 40, "1 eV": 35, "1.25 eV": 38, "1.5 eV": 31, "2 eV": 21, "3 eV": 12, "5 eV": 12}, "colour_CIELAB": {"L*": 78, "a*": -1, "b*": 4, "C*": 4}, "sunlight_absorbed_by_an_opaque_piece_percent": 44, "daylight_through_a_10_nm_film_percent": 22, "width_of_hyperbolic_range_eV": 0.0, "absorption_of_a_small_sphere_in_water_um2_per_um3": {"400 to 700 nm": 15, "700 to 1350 nm": 4.3}, "mean_interband_ε2_from_800_to_2500_nm": 39}, "ground_state": {"method": "r²SCAN", "program": "dft", "energy_above_hull_meV_per_atom": 27, "magnetic_order": "none"}, "notes_on_the_results": {"notes": ["The free electrons' plasma energy is 2.57 eV (2.1 across c and 3.3 along c). The plasmon is given for light polarised along c, where the crystal conducts best. That polarisation's ε₁ first rises through zero at 0.96 eV, but with an ε₂ of 35 that is too damped to count as a plasmon. The lowest zero that is sharp, or has little loss, is the plasmon at 17.38 eV.", "For light polarised along c, the ε₂ of the transitions between bands is already over 1 at 0.3 eV, the lowest energy that is looked at, so no onset is given. A clear window, in which it stays under 1 just above the plasmon, is looked for only where the plasmon lies under 5 eV.", "At 633 nm, by axis, ε is −0.24 + 19i across c and 2.4 + 29i along c. Depending on the polarisation, it reflects 53% across c and 58% along c, a contrast of 5 points.", "The absorption of a small sphere of it in water has no strong, clear peak between 0.5 and 5 eV, but rises to 42 μm² per μm³ by 5 eV. The sphere's plasmon needs ε₁ near −3.5 and a small ε₂.", "From 2.30 eV to 3.39 eV, ε₁ is negative for one polarisation and positive for another, and that is the widest of several such stretches. But to count as hyperbolic it has to be larger in size than ε₂ in both, and no such range is 0.05 eV wide. Within that stretch it comes nearest at 2.93 eV, where ε is 1.8 + 11i across c and −2.4 + 15i along c."]}, "run_times": {"this_property": ["r²SCAN single point with independent-particle optics (18 atoms, 175 k-points, 275 bands, k·p interpolation between the k-points): 3.3 min on 4 vCPUs (Intel Xeon)."]}}